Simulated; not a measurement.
{"formula": "CsGaGeSe3", "space_group": "Cmcm", "property": "spin–orbit splittings at the band edges", "method": {"name": "r²SCAN with spin–orbit coupling", "program": "dft", "known_error": "In our tests on 11 semiconductors with no atom heavier than tellurium, r²SCAN's split-off energies were typically 5% under the measured ones (in Carrier and Wei, arXiv:cond-mat/0403409), while its gaps are usually too narrow, and its spin splittings have had only one test against measurement (Sakano et al., arXiv:1205.3005)."}, "notes": ["The bands, and so the gap, were made self-consistent with spin–orbit coupling, with no atom moved.", "The crystal has an inversion, which with time reversal keeps every level twofold, so no band's spins are split.", "Coordinates of k are in the reciprocal axes of the conventional cell."], "caution": "The crystal's structure or ground state is in some doubt; see the notes after the results.", "values": {"r²SCAN_gap_without_the_coupling_eV": 0.61, "r²SCAN_gap_with_the_coupling_eV": 0.6, "valence_top_at": "near k = (0.23, 0.02, 0)", "conduction_bottom_at": "zone-boundary point k = (0, 1, 0)", "valence_spin_splitting_meV": 0, "valence_spin_splitting_coefficient_α_eV_Å": 0, "conduction_spin_splitting_meV": 0, "conduction_spin_splitting_coefficient_α_eV_Å": 0}, "structure": {"cell": {"a": 4.052, "b": 15.94, "c": 10.717}, "sites": [["Cs", "4c", 0, 0.2629, 0.25], ["Ga", "4c", 0, 0.5456, 0.25], ["Ge", "4a", 0, 0, 0], ["Se", "4c", 0, 0.9517, 0.25], ["Se", "8f", 0, 0.3814, 0.5579]], "relaxed_in": "r²SCAN+rVV10", "starting_structure": "a calculated one from the Open Quantum Materials Database"}, "ground_state": {"method": "r²SCAN+rVV10", "program": "dft", "energy_above_hull_meV_per_atom": 83, "magnetic_order": "none"}, "notes_on_the_results": {"notes": ["Without the coupling, neither edge is a threefold level that lies clear of the other bands, so no split-off energy is given.", "The remaining notes are on the crystal's structure and ground state.", "At its size, the gap in r²SCAN+rVV10 is typically 20 to 40% too narrow, by our tests, and can be under half the real one."]}, "run_times": {"this_property": ["r²SCAN single point, 2 runs (12 atoms): 16 s (48 k-points) and 31 s (120 k-points) on 4 vCPUs (Intel Xeon).", "r²SCAN single point with band energies (12 atoms, 81 k-points, bands at 100 k-points): 16 s on 16 vCPUs (Intel Xeon).", "r²SCAN single point with band energies (12 atoms, 81 k-points, bands at 12 k-points): 28 s on 4 vCPUs (Intel Xeon).", "r²SCAN+SOC single point with band energies (12 atoms, 81 k-points, with a search for the band edges over many further k-points): 46 s on 16 vCPUs (Intel Xeon).", "Together these used 22 vCPU-minutes."]}}